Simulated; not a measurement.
{"formula": "CaMn2SnO6", "space_group": "R3", "property": "phonon spectrum", "method": {"name": "harmonic phonons by finite displacements in r²SCAN+U", "program": "The DFT code for the forces and phonopy 4.13 for the interpolation, with our own scripts for the force constants and sums", "known_error": "In our tests of r²SCAN on magnetic insulators, mostly with a U, the highest optical frequency at Γ, without any longitudinal shift, was typically 1% from the measured one and at worst 35% (17 crystals), and the entropy, which lacks the spins' part, up to 22% too low (4)."}, "notes": ["The force constants are from frozen waves at 4 distinct wavevectors, on a superlattice that is at least 10 Å across.", "The LO–TO splitting is from Born charges and ε∞ found by perturbation theory with PBEsol+U, on the crystal as relaxed in PBEsol+U, with a U of 3.9 eV on Mn, so the longitudinal modes and the highest frequency are less sure than the rest.", "The optical frequencies at Γ are without the shift of the longitudinal modes.", "The sums over the modes are given whether or not the crystal survives to each temperature, and leave out anharmonicity, thermal expansion and the spins' part.", "An instability between the calculated wavevectors could be missed, as could a weak one to a uniform strain.", "The Debye temperature is that of a Debye spectrum with the same mean frequency, and can lie far from the usual one, which rests on the sound waves.", "The dispersion's lines are in the reciprocal axes of the conventional cell, and run from Γ up to the wave that doubles the primitive cell. A point with * is interpolated, which is least sure for the lowest branches, and can make a real mode imaginary. At ζ = 0 the longitudinal modes have their shift for that direction.", "Wavevectors q are in the reciprocal axes of the conventional cell.", "The values leave out spin–orbit coupling.", "The remaining notes are on the crystal's structure and ground state.", "In our tests on oxides, the gap in r²SCAN with a U missed measured ones by 0.5 eV on average, and was about as often too wide as too narrow.", "r²SCAN+U can choose the wrong magnetic order, or give one to a crystal that really has none."], "values": {"has_imaginary_modes": false, "highest_frequency_cm-1": 625, "optical_frequencies_at_gamma_cm-1": [172, 203, 203, 214, 222, 234, 234, 259, 259, 315, 315, 344, 344, 344, 367, 424, 424, 464, 464, 479, 495, 495, 512, 543, 599, 599, 607], "highest_longitudinal_frequency_at_gamma_cm-1": 612, "frequencies_at_zone_boundary_cm-1": {"q = (1/2, 0, 1/2)": [84, 111, 129, 144, 157, 177, 204, 220, 230, 238, 266, 284, 299, 323, 332, 348, 360, 388, 432, 444, 453, 470, 492, 503, 527, 534, 562, 601, 602, 625], "q = (0, 0, 3/2)": [96, 96, 130, 152, 152, 173, 198, 249, 249, 269, 275, 275, 313, 313, 327, 350, 350, 359, 428, 428, 446, 446, 511, 513, 513, 544, 588, 588, 590, 618], "q = (0, 1/2, 1)": [99, 117, 135, 144, 150, 179, 192, 210, 220, 250, 271, 273, 308, 311, 346, 351, 354, 379, 427, 434, 450, 476, 502, 515, 524, 549, 564, 571, 603, 622]}, "dispersion_cm-1": {"(ζ, 0, 0)": {"ζ = 0": [0, 0, 0, 172, 203, 206, 214, 222, 234, 234, 259, 267, 315, 324, 343, 344, 363, 367, 425, 429, 464, 479, 488, 495, 512, 543, 572, 599, 602, 607], "ζ = 3/4*": [85, 103, 132, 143, 169, 174, 206, 218, 235, 247, 271, 278, 307, 326, 335, 344, 357, 373, 424, 433, 454, 468, 501, 512, 522, 543, 558, 593, 600, 619], "ζ = 3/2": [99, 117, 135, 144, 150, 179, 192, 210, 220, 250, 271, 273, 308, 311, 346, 351, 354, 379, 427, 434, 450, 476, 502, 515, 524, 549, 564, 571, 603, 622]}, "(ζ, ζ, 0)": {"ζ = 0": [0, 0, 0, 172, 203, 206, 214, 222, 234, 234, 259, 267, 315, 324, 343, 344, 363, 367, 425, 429, 464, 479, 488, 495, 512, 543, 572, 599, 602, 607], "ζ = 1/3*": [112, 117, 128, 144, 153, 165, 195, 204, 219, 251, 266, 287, 308, 324, 330, 353, 365, 379, 418, 440, 458, 471, 494, 511, 528, 546, 563, 580, 606, 625], "ζ = 1/2": [99, 117, 135, 144, 150, 179, 192, 210, 220, 250, 271, 273, 308, 311, 346, 351, 354, 379, 427, 434, 450, 476, 502, 515, 524, 549, 564, 571, 603, 622]}, "(0, 0, ζ)": {"ζ = 0": [0, 0, 0, 176, 203, 203, 221, 234, 234, 250, 259, 259, 315, 315, 343, 343, 354, 368, 425, 425, 464, 464, 495, 495, 497, 536, 573, 599, 599, 612], "ζ = 3/4*": [60, 61, 98, 166, 172, 184, 212, 241, 245, 260, 269, 269, 309, 319, 338, 342, 357, 362, 423, 427, 450, 460, 502, 503, 505, 541, 581, 591, 597, 615], "ζ = 3/2": [96, 96, 130, 152, 152, 173, 198, 249, 249, 269, 275, 275, 313, 313, 327, 350, 350, 359, 428, 428, 446, 446, 511, 513, 513, 544, 588, 588, 590, 618]}}, "density_of_states": {"bin_width_cm-1": 40, "percent_of_modes": [0, 1, 6, 8, 7, 9, 8, 6, 10, 5, 5, 8, 8, 6, 6, 6]}, "mean_frequency_cm-1": 351, "mean_frequency_by_element_cm-1": {"Ca": 229, "Mn": 266, "Sn": 205, "O": 424}, "debye_temperature_of_the_mean_frequency_K": 673, "widest_gap_cm-1": 27, "branch_groups": [{"branches": 12, "range_cm-1": [0, 290], "kinetic_energy_percent": {"Mn": 32, "O": 28, "Sn": 20, "Ca": 20}}, {"branches": 6, "range_cm-1": [299, 388], "kinetic_energy_percent": {"O": 65, "Mn": 21}}, {"branches": 4, "range_cm-1": [415, 479], "kinetic_energy_percent": {"O": 91}}, {"branches": 8, "range_cm-1": [487, 625], "kinetic_energy_percent": {"O": 89}}], "zero_point_energy_meV_per_atom": 65.2, "vibrational_free_energy_meV_per_atom": {"50 K": 65, "100 K": 64, "200 K": 56, "298 K": 41, "600 K": -42, "1000 K": -207}, "vibrational_entropy_J_per_K_mol_atoms": {"50 K": 0.8, "100 K": 3.7, "200 K": 11.3, "298 K": 18.2, "600 K": 33.4, "1000 K": 45.6}, "isochoric_heat_capacity_J_per_K_mol_atoms": {"50 K": 2.1, "100 K": 7.0, "200 K": 15.1, "298 K": 19.3, "600 K": 23.3, "1000 K": 24.3}, "isochoric_specific_heat_at_298_K_J_per_g_K": 0.53, "mean_on_site_force_constant_N_per_m": {"Ca": 144, "Mn": 283, "Sn": 400, "O": 187}, "rms_displacement_along_one_axis_at_298_K_Å": {"Ca": 0.079, "Mn": 0.067, "Sn": 0.06, "O": 0.079}, "rms_displacement_along_one_axis_at_0_K_Å": {"Ca": 0.047, "Mn": 0.039, "Sn": 0.031, "O": 0.055}, "rms_displacement_by_axis_at_298_K_Å": {"Ca": {"c": 0.082, "perpendicular to c": 0.078}, "Mn": {"c": 0.07, "perpendicular to c": 0.065}, "Sn": {"c": 0.065, "perpendicular to c": 0.058}, "O": {"c": 0.083, "perpendicular to c": 0.077}}}, "structure": {"cell": {"a": 5.279, "c": 14.462}, "sites": [["Ca", "3a", 0, 0, 0], ["Mn", "3a", 0, 0, 0.213], ["Mn", "3a", 0, 0, 0.7265], ["Sn", "3a", 0, 0, 0.5197], ["O", "9b", 0.0372, 0.365, 0.7952], ["O", "9b", 0.0766, 0.7392, 0.2825]], "relaxed_in": "r²SCAN+U (U = 1.7 eV on Mn)", "starting_structure": "a calculated one from the Alexandria database"}, "ground_state": {"method": "r²SCAN+U", "program": "dft", "energy_above_hull_meV_per_atom": 58, "magnetic_order": "ferromagnetic"}, "notes_on_the_results": {"notes": ["The zone's boundary is listed only where a wave doubles the cell. The softest mode there has 35% of its kinetic energy on O, 28% on Sn, 21% on Mn and 17% on Ca, and moves the atoms mostly perpendicular to c. O moves furthest.", "The forces are those of its calculated ferromagnetic order at 0 K."]}, "run_times": {"this_property": ["r²SCAN+U single point, 93 runs (spin-polarised): from 20 s (10 atoms, 8×8×8 k-mesh) to 1.8 min (20 atoms, 256 k-points) on 16 vCPUs, summing to 78 min.", "PBEsol+U single point, 3 runs (10 atoms, spin-polarised): from 6 s (98 k-points) to 21 s (7×7×7 k-mesh) on 4 vCPUs, summing to 45 s.", "PBEsol+U relaxation (10 atoms, 196 k-points, spin-polarised, 6 steps): 8 s on 16 vCPUs (AMD EPYC).", "PBEsol+U single point with band energies, 2 runs (10 atoms, 7×7×7 k-mesh, spin-polarised): 14 s (bands at 15 k-points) and 35 s (bands at 175 k-points) on 4 vCPUs.", "PBEsol+U DFPT permittivity and Born charges with their ground state (10 atoms, 6×6×6 k-mesh, 6×6×6 k-mesh for the field's response in a reduced basis, 10×10×10 k-mesh for the sum of the electric susceptibility, spin-polarised): 4.1 min on 16 vCPUs (AMD EPYC).", "phonopy, phonon spectrum and thermal properties from given force constants (10 atoms): 5 s on 4 vCPUs (AMD EPYC).", "phonopy, phonon density of states from given force constants (10 atoms): 3 s on 4 vCPUs (AMD EPYC).", "phonopy, phonon dispersion from given force constants (10 atoms): 1 s on 4 vCPUs (AMD EPYC).", "Together these used 22 vCPU-hours."]}}